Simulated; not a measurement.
{"formula": "Cs3Y2(NH2)9", "space_group": "R-3c", "property": "elastic stiffness", "method": {"name": "r²SCAN, from the stresses under small strains with the atoms relaxed, at 0 K", "program": "dft", "known_error": "In our tests of r²SCAN on semiconductors and insulators without moments, the bulk modulus was typically 6% from the measured one (167 crystals), and the shear modulus 4%, mostly too high (57)."}, "notes": ["The remaining notes are on the crystal's structure and ground state.", "The gap in r²SCAN is typically 20 to 30% too narrow, by our tests."], "caution": "Some of these results are doubtful; see the notes after them.", "structure": {"cell": {"a": 12.232, "c": 18.064}, "sites": [["Cs", "18e", 0.3586, 0, 0.25], ["Y", "12c", 0, 0, 0.1537], ["N", "18e", 0.8564, 0, 0.25], ["N", "36f", 0.0068, 0.163, 0.4152], ["H", "36f", -0.0051, 0.2388, 0.4088], ["H", "36f", 0.0495, 0.1748, 0.4653], ["H", "36f", 0.0732, 0.2319, 0.7604]], "relaxed_in": "r²SCAN", "starting_structure": "a calculated one from the Materials Project"}, "values": {"bulk_modulus_GPa": null, "shear_modulus_GPa": null, "young_modulus_GPa": null, "poisson_ratio": null, "elastically_stable": null, "elastic_constants_GPa": null, "density_g_per_cm3": 3.07}, "ground_state": {"method": "r²SCAN", "program": "dft", "energy_above_hull_meV_per_atom": 0, "magnetic_order": "none"}, "notes_on_the_results": {"notes": ["A strain of about 1% moves atoms by up to 0.49 Å, too far for the stresses to be taken as linear in it, so there are no reliable elastic constants. The crystal is very soft along that motion, or unstable. Atoms of the site H1, counting that element's sites in the structure's order, move furthest, one of them roughly along [021], under the strain ε₃ = −1%, ε₄ = −0.8%, ε₅ = +1.3% (x along a and y in the plane of a and b).", "A linear fit to the stresses all the same gives, in GPa, C₁₁ = 38.1, C₁₂ = −3.4, C₁₃ = 6.3, C₃₃ = 29.4, C₄₄ = −14.8, C₁₄ = −1.8 (atoms relaxed under strains of about 1%, x along a and y in the plane of a and b). By those the crystal would be mechanically unstable, but such a fit can't show that it is. These numbers may be far off, and don't count as results."]}, "run_times": {"this_property": ["r²SCAN relaxation in a fixed cell for the elastic constants, 4 runs (64 atoms, 32 k-points): from 65 s to 81 s (both of those: 10 steps) on 16 vCPUs (AMD EPYC), summing to 4.9 min."]}}